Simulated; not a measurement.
{"material": "amorphous SiO₂/largely crystalline HfO₂ with an oxide layer of 50% Be and 50% Ce", "family": "dipole layers between amorphous silica and largely crystalline hafnia", "design": {"dopant": "Be", "codopant": "Ce", "share": 50}, "added_cations_1e14_per_cm2": {"Be": 3.63, "Ce": 3.63}, "method": "Learned potentials made this structure. NEP89 quenched the two films, and PET-MAD relaxed them, and then, with every mass set to 25 u, melted the middle of the stack at 5000 K, held it at 3200 K for 4.5 ps, cooled it to 1400 K in 9 ps and then to 100 K, and relaxed it. r²SCAN at 500 eV (PAW, Γ point, dipole correction) then relaxed it for up to 12 steps, towards 0.12 eV/Å. Atoms tagged 0 stayed where the potentials put them, and those tagged 2 moved as one body. The undoped stacks' and crystalline oxides' values were calculated beforehand in the DFT code, with the same PAW files. A threshold shift is the vacuum step of a blank, which is the same stack with a layer of HfO₂, less this stack's.", "check_against_measurements": "This method missed its check: for six elements, differences between mean shifts were 0.32 V off, where 0.25 was allowed and predicting no change gives 0.44. That supports a large change's direction, and not its size. The other quantities are unchecked. No measured shift was compared for Be. No measured shift was compared for Ce.", "limits": "There is no silicon channel, gate metal or fixed charge, and the layer was put at the interface by hand. The potentials have no explicit long-range electrostatics. PET-MAD's energies favour large dipoles more than r²SCAN's do, so it probably exaggerates differences between layers. The slab's free faces can set its gap. The melt's height is fixed by an assumed volume for each oxide, which the added thickness mostly repeats.", "note": "This is one small glass. Its step scatters from glass to glass by 0.6 to 1.2 V, depending on the layer, so only the mean of many is a prediction. A state's shares are as the DFT code divides it among the atoms, and another division would give other shares.", "zero_of_the_shifts": "The blank only adds HfO₂ to HfO₂, which should shift nothing, yet its vacuum step lies 0.26 ± 0.05 V from that of the stack with no layer, for an unknown cause. So the zero of these shifts is unsure by about that much, and those from the blank were mostly more negative than the measured ones.", "threshold_shift_of_all_cells_V": {"mean": -0.338, "standard_error": 0.061, "cells": 125, "mean_from_the_stack_with_no_layer": -0.088}, "r2SCAN": {"vacuum_step_hafnia_less_silica_eV": -1.374, "slab_gap_eV": 0.74, "highest_filled_state_shares": {"Si": 0.02, "O": 0.94, "Hf": 0.03, "Be": 0.01, "Ce": 0.0}, "lowest_empty_state_shares": {"Si": 0.0, "O": 0.05, "Hf": 0.0, "Be": 0.0, "Ce": 0.95}, "threshold_shift_V": -0.153, "largest_force_left_eV_per_angstrom": 0.095, "dopants": {"Be": {"effective_coordination_number": 2.98, "oxygen_bond_angstrom": 1.559, "share_of_its_oxygens_on_Si": 0.18, "share_of_its_oxygens_on_Hf": 0.64}, "Ce": {"effective_coordination_number": 5.4, "oxygen_bond_angstrom": 2.251, "share_of_its_oxygens_on_Si": 0.3, "share_of_its_oxygens_on_Hf": 0.65}}, "Si_O_Si_bridges": 43, "oxygens_on_one_Si": 10, "O_O_bonds": 0}, "structure_from_the_learned_potentials": {"cell_angstrom": [10.5, 10.5, 29.0], "elements": "Si Si O O Si O Si O Si Si O O O O O O Si O O Si O O Si O O O O O Si O O O O Si O O Si Si O O Si O Si Si O O Si Si O O O O O O Si O O O O O O O Si O O Si O Si Si O O Si O O O Hf Hf O Hf Hf O Hf Hf O O O O O O Hf O O O O O O O O O Hf Hf O O O Hf Hf O O O Hf O O O O Hf O Hf O O Hf Hf O Hf Hf Hf Hf O O O O O Hf O Hf O O O O O Hf O O O Hf Be O O O O O O Ce O Ce O Ce O O O Be Be Ce Be O", "tags": "10101111000111100010000110110000000110011110001110101001110001100001000111221222111212212211122122212112111212222121112212112121112222112121112211111111111111111111", "positions_angstrom": [[0.465, 8.125, 14.519], [3.743, 7.962, 6.382], [1.004, 9.392, 15.492], [6.683, 7.696, 8.278], [8.322, 3.472, 14.337], [1.254, 7.821, 9.717], [6.049, 9.596, 12.175], [2.704, 5.618, 9.405], [7.82, 4.75, 7.436], [2.595, 2.684, 7.712], [5.491, 1.182, 6.549], [2.905, 0.842, 12.875], [5.093, 5.528, 12.846], [5.494, 0.455, 12.878], [6.018, 9.856, 10.567], [7.615, 5.301, 8.954], [2.109, 6.927, 8.692], [10.08, 1.79, 8.548], [6.35, 6.64, 10.775], [6.416, 6.373, 9.162], [4.412, 10.348, 8.511], [3.906, 3.559, 8.031], [4.159, 0.345, 6.974], [7.557, 9.288, 12.645], [5.274, 8.217, 12.537], [9.396, 4.462, 7.272], [9.006, 3.039, 12.901], [4.295, 1.309, 10.716], [6.806, 7.455, 6.666], [1.114, 6.364, 7.56], [6.284, 1.548, 9.045], [2.072, 2.208, 9.148], [2.573, 7.153, 5.53], [4.028, 4.717, 9.152], [5.128, 5.672, 8.499], [4.454, 2.981, 12.788], [10.469, 8.802, 9.593], [6.64, 1.864, 7.48], [7.368, 5.939, 6.41], [3.891, 2.344, 15.362], [10.03, 1.832, 12.458], [2.594, 4.945, 12.605], [9.095, 9.474, 12.225], [9.496, 8.738, 6.738], [3.752, 9.564, 6.082], [1.523, 3.654, 7.038], [4.29, 1.436, 12.328], [0.704, 1.456, 9.666], [4.423, 4.236, 10.621], [0.493, 5.216, 5.342], [7.272, 6.766, 13.466], [6.892, 3.44, 7.203], [0.338, 1.386, 13.784], [9.544, 8.254, 8.299], [1.056, 6.641, 5.968], [9.511, 8.661, 10.892], [0.642, 10.308, 9.647], [1.501, 7.19, 13.792], [3.296, 7.754, 7.947], [2.926, 1.389, 6.821], [8.011, 1.134, 7.082], [0.412, 2.131, 11.116], [4.031, 4.454, 12.188], [10.473, 7.84, 5.785], [5.292, 7.533, 6.05], [9.605, 1.288, 7.054], [10.063, 10.273, 6.672], [5.26, 0.499, 9.716], [0.107, 3.94, 6.334], [7.954, 8.522, 6.196], [10.096, 2.412, 5.946], [6.042, 6.767, 12.392], [3.255, 2.311, 19.824], [0.802, 7.179, 18.262], [1.866, 3.975, 21.84], [8.585, 0.474, 23.222], [7.016, 2.362, 18.255], [4.584, 7.48, 21.647], [3.338, 0.476, 23.232], [5.999, 2.226, 22.122], [5.662, 5.74, 19.988], [7.983, 6.964, 15.31], [1.855, 2.417, 18.264], [9.836, 3.979, 21.636], [8.22, 3.992, 17.962], [9.835, 0.477, 21.64], [4.634, 2.23, 23.598], [5.764, 9.244, 20.027], [4.584, 0.48, 21.644], [0.752, 5.726, 22.122], [6.732, 3.567, 14.34], [5.841, 7.464, 18.114], [8.502, 2.218, 19.755], [9.833, 7.478, 21.637], [1.865, 7.478, 21.842], [3.157, 3.818, 17.761], [9.883, 2.229, 23.596], [7.443, 9.227, 23.646], [7.442, 5.722, 23.651], [7.062, 9.099, 18.121], [5.999, 9.226, 22.124], [4.166, 10.363, 15.589], [5.346, 10.282, 17.845], [2.192, 2.227, 23.658], [9.653, 7.398, 19.511], [9.496, 0.428, 19.539], [2.792, 0.619, 17.962], [2.193, 9.227, 23.657], [8.44, 9.154, 19.617], [3.337, 7.477, 23.234], [7.114, 0.476, 21.83], [4.584, 3.984, 21.646], [1.864, 0.477, 21.844], [1.091, 2.152, 16.3], [0.752, 2.226, 22.126], [5.768, 2.087, 19.822], [7.016, 5.746, 18.344], [3.114, 5.954, 19.39], [9.884, 9.223, 23.596], [8.588, 7.473, 23.223], [9.615, 3.966, 19.528], [7.441, 2.224, 23.645], [4.277, 0.451, 19.537], [4.392, 7.628, 19.501], [0.751, 9.226, 22.125], [0.12, 3.925, 15.957], [7.115, 3.977, 21.832], [9.974, 9.029, 13.509], [1.485, 4.78, 14.993], [0.423, 4.085, 17.941], [7.111, 7.474, 21.838], [3.337, 3.976, 23.233], [9.883, 5.724, 23.593], [8.587, 3.974, 23.221], [6.068, 2.012, 16.484], [0.406, 9.249, 19.972], [4.634, 5.727, 23.608], [8.37, 7.29, 17.849], [2.191, 5.727, 23.653], [4.222, 4.122, 19.457], [0.511, 5.628, 20.065], [8.482, 5.708, 19.828], [4.636, 9.229, 23.603], [5.997, 5.724, 22.13], [1.596, 6.069, 19.056], [5.694, 4.097, 18.034], [7.988, 0.54, 17.892], [9.918, 7.315, 15.444], [9.16, 0.558, 11.971], [7.705, 9.018, 16.029], [3.539, 8.355, 17.447], [5.167, 3.988, 15.709], [6.661, 5.762, 16.235], [2.247, 0.861, 14.846], [3.168, 9.242, 19.828], [1.678, 9.155, 18.024], [10.47, 0.193, 17.777], [8.952, 2.41, 15.466], [0.515, 2.206, 19.867], [4.351, 9.556, 16.864], [1.846, 5.668, 13.752], [9.284, 0.203, 15.885], [4.886, 1.207, 15.892], [9.002, 4.85, 14.936]]}, "structure_after_r2SCAN": {"cell_angstrom": [10.5, 10.5, 29.0], "elements": "Si Si O O Si O Si O Si Si O O O O O O Si O O Si O O Si O O O O O Si O O O O Si O O Si Si O O Si O Si Si O O Si Si O O O O O O Si O O O O O O O Si O O Si O Si Si O O Si O O O Hf Hf O Hf Hf O Hf Hf O O O O O O Hf O O O O O O O O O Hf Hf O O O Hf Hf O O O Hf O O O O Hf O Hf O O Hf Hf O Hf Hf Hf Hf O O O O O Hf O Hf O O O O O Hf O O O Hf Be O O O O O O Ce O Ce O Ce O O O Be Be Ce Be O", "tags": "10101111000111100010000110110000000110011110001110101001110001100001000111221222111212212211122122212112111212222121112212112121112222112121112211111111111111111111", "positions_angstrom": [[0.282, 7.804, 14.364], [3.743, 7.962, 6.382], [0.775, 8.987, 15.439], [6.683, 7.696, 8.278], [8.27, 3.065, 14.203], [1.26, 7.805, 9.73], [5.959, 9.505, 12.168], [2.712, 5.622, 9.414], [7.82, 4.75, 7.436], [2.595, 2.684, 7.712], [5.491, 1.182, 6.549], [2.814, 0.664, 12.691], [4.982, 5.431, 12.813], [5.399, 0.361, 12.895], [5.962, 9.812, 10.571], [7.615, 5.301, 8.954], [2.109, 6.927, 8.692], [10.08, 1.79, 8.548], [6.31, 6.602, 10.777], [6.416, 6.373, 9.162], [4.412, 10.348, 8.511], [3.906, 3.559, 8.031], [4.159, 0.345, 6.974], [7.472, 9.196, 12.637], [5.192, 8.121, 12.532], [9.396, 4.462, 7.272], [9.132, 2.861, 12.833], [4.329, 1.337, 10.7], [6.806, 7.455, 6.666], [1.114, 6.364, 7.56], [6.284, 1.548, 9.045], [2.072, 2.208, 9.148], [2.573, 7.153, 5.53], [4.028, 4.717, 9.152], [5.128, 5.672, 8.499], [4.312, 2.894, 12.825], [10.464, 8.76, 9.581], [6.64, 1.864, 7.48], [7.368, 5.939, 6.41], [3.777, 1.764, 15.182], [10.048, 1.601, 12.354], [2.48, 4.787, 12.494], [8.994, 9.332, 12.145], [9.496, 8.738, 6.738], [3.752, 9.564, 6.082], [1.523, 3.654, 7.038], [4.204, 1.344, 12.3], [0.724, 1.405, 9.62], [4.41, 4.156, 10.598], [0.493, 5.216, 5.342], [7.17, 6.569, 13.456], [6.892, 3.44, 7.203], [0.301, 1.013, 13.641], [9.544, 8.254, 8.299], [1.056, 6.641, 5.968], [9.469, 8.529, 10.843], [0.627, 10.262, 9.612], [1.392, 6.961, 13.641], [3.296, 7.754, 7.947], [2.926, 1.389, 6.821], [8.011, 1.134, 7.082], [0.452, 2.016, 11.088], [3.942, 4.361, 12.131], [10.473, 7.84, 5.785], [5.292, 7.533, 6.05], [9.605, 1.288, 7.054], [10.063, 10.273, 6.672], [5.266, 0.494, 9.71], [0.107, 3.94, 6.334], [7.954, 8.522, 6.196], [10.096, 2.412, 5.946], [5.955, 6.664, 12.38], [2.856, 1.58, 19.618], [0.484, 6.512, 18.029], [1.489, 3.291, 21.609], [8.209, -0.21, 22.991], [6.61, 1.664, 18.03], [4.207, 6.796, 21.416], [2.962, -0.208, 23.001], [5.623, 1.542, 21.891], [5.29, 5.05, 19.732], [7.876, 6.406, 15.307], [1.437, 1.653, 18.102], [9.46, 3.295, 21.405], [7.758, 3.297, 17.796], [9.459, -0.207, 21.409], [4.258, 1.546, 23.367], [5.422, 8.583, 19.784], [4.208, -0.204, 21.413], [0.376, 5.042, 21.891], [6.709, 3.094, 13.982], [5.561, 6.826, 17.882], [8.089, 1.534, 19.549], [9.457, 6.794, 21.406], [1.488, 6.794, 21.611], [2.56, 3.224, 17.718], [9.506, 1.545, 23.365], [7.066, 8.543, 23.415], [7.066, 5.038, 23.42], [6.731, 8.481, 17.897], [5.623, 8.542, 21.893], [4.069, 9.772, 15.332], [5.118, 9.799, 17.654], [1.816, 1.543, 23.426], [9.326, 6.712, 19.262], [9.171, -0.2, 19.332], [2.554, -0.063, 17.682], [1.817, 8.543, 23.426], [8.126, 8.467, 19.323], [2.961, 6.793, 23.003], [6.738, -0.208, 21.599], [4.208, 3.3, 21.415], [1.488, -0.207, 21.613], [1.024, 1.617, 16.032], [0.375, 1.542, 21.894], [5.37, 1.443, 19.611], [6.63, 5.041, 18.117], [2.77, 5.356, 19.191], [9.507, 8.539, 23.365], [8.212, 6.789, 22.992], [9.196, 3.288, 19.316], [7.065, 1.54, 23.414], [3.932, -0.205, 19.338], [4.074, 6.968, 19.264], [0.374, 8.542, 21.894], [0.111, 3.402, 15.74], [6.738, 3.293, 21.601], [9.844, 8.838, 13.44], [1.364, 4.507, 14.87], [-0.055, 3.31, 17.714], [6.735, 6.79, 21.607], [2.961, 3.292, 23.002], [9.507, 5.04, 23.362], [8.211, 3.29, 22.99], [6.053, 1.384, 16.081], [0.057, 8.586, 19.714], [4.258, 5.043, 23.377], [8.076, 6.549, 17.523], [1.815, 5.043, 23.422], [3.809, 3.438, 19.227], [0.15, 4.939, 19.814], [8.106, 5.066, 19.581], [4.26, 8.545, 23.372], [5.621, 5.04, 21.898], [1.266, 5.411, 18.845], [5.238, 3.394, 17.737], [7.758, -0.085, 17.662], [9.757, 6.922, 15.216], [9.093, 0.406, 11.831], [7.544, 8.514, 15.896], [3.307, 7.812, 17.225], [5.093, 3.42, 15.318], [6.381, 5.104, 15.988], [2.152, 0.304, 14.643], [2.818, 8.569, 19.614], [1.387, 8.502, 17.813], [10.278, -0.188, 17.601], [8.834, 1.903, 15.26], [0.108, 1.52, 19.705], [4.048, 9.093, 16.695], [1.723, 5.434, 13.659], [9.016, -0.269, 15.753], [4.818, 0.618, 15.546], [8.87, 4.392, 14.969]]}, "run_times": ["melt and quench of 2 cells with the learned potential PET-MAD, 64 runs (164 atoms): 2,115 to 5,025 s each on 4 vCPUs (AMD EPYC, Intel Xeon).", "r²SCAN relaxation, 128 runs (164 atoms): 393 to 2,494 s each on 16 vCPUs (AMD EPYC, Intel Xeon).", "HSE06 single point, 4 runs (164 atoms): 397 to 763 s each on 16 vCPUs (AMD EPYC)."]}